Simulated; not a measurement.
{"formula": "Sr4CrRe2O12", "space_group": "R-3m", "property": "plasma frequency and Fermi velocity", "method": {"name": "r²SCAN+U (U = 1 eV on Cr)", "program": "The DFT code and BoltzTraP2 26.3.1", "known_error": "In our tests on 28 metals, its plasma frequencies missed the measured ones by 13% in the median and were mostly too high, most of all in the magnets Fe and FeSn, at 1.7 and 2.6 times the measured."}, "notes": ["BoltzTraP2 interpolated the bands from 290 irreducible k-points. The sums over the Fermi surface are at 300 K, without spin–orbit coupling. The plasma frequency is Drude's, unscreened. All electrons are taken to have one mean free path λ, which isn't calculated. Correlations that make electrons heavier are left out.", "These figures depend on the U, and this method can leave a real Mott insulator metallic.", "These are the figures of the magnetic order that is given, and can change much with that order.", "The remaining notes are on the crystal's structure and ground state.", "r²SCAN+U can choose the wrong magnetic order, or give one to a crystal that really has none."], "caution": "The crystal's structure or ground state is in some doubt; see the notes after the results.", "values": {"plasma_frequency_eV": 1.21, "rms_fermi_velocity_1e5_m_per_s": 1.91, "resistivity_times_mean_free_path_1e-16_ohm_m2": 67.4, "lowest_plasma_frequency_eV": 0.83, "highest_plasma_frequency_eV": 1.36, "resistivity_times_mean_free_path_along_best_axis_1e-16_ohm_m2": 55.0, "resistivity_times_mean_free_path_along_worst_axis_1e-16_ohm_m2": 123, "spin_polarisation_of_current_percent": -100}, "structure": {"cell": {"a": 5.504, "c": 26.73}, "sites": [["Sr", "6c", 0, 0, 0.1335], ["Sr", "6c", 0, 0, 0.2905], ["Cr", "3a", 0, 0, 0], ["Re", "6c", 0, 0, 0.4197], ["O", "18h", 0.1637, 0.8363, 0.6248], ["O", "18h", 0.1632, 0.8368, 0.4555]], "relaxed_in": "r²SCAN+U (U = 1 eV on Cr)", "starting_structure": "a guess, made by putting other elements into a known structure and scaling its cell"}, "ground_state": {"method": "r²SCAN+U", "program": "dft", "energy_above_hull_meV_per_atom": 0, "magnetic_order": "ferromagnetic"}, "notes_on_the_results": {"notes": ["The plasma frequency is 1.36 eV in the ab plane and 0.83 along c, with a root mean square of 1.21.", "The resistivity times λ is 55.0 × 10⁻¹⁶ Ω m² in the ab plane and 123 along c, with a harmonic mean of 67.4.", "The mean plasma frequency is 0.00 eV for the majority spin and 1.21 eV for the minority spin, which add in squares. In these sums the two spins have 0.00 and 0.19 states per eV and atom. With one relaxation time, the current's spin polarisation is 100%, in favour of the minority spin.", "The remaining notes are on the crystal's structure and ground state.", "The Cr ions lie on a symmetry axis and, by a rough count from the net moment, may have their d level partly filled. Uniform strains that split it led to no clearly lower state, but no run started from a Jahn–Teller distortion that alternates from ion to ion. So r²SCAN+U could have missed a gap that needs such a distortion, or an order of the orbitals or charges.", "The ground state's Fermi level lies about 0.3 eV above a gap of about 1.1 eV, with 1 electron between them for every 19 atoms.", "The crystal comes out as a metal with its U, which suits insulators: a U favours moments, and an order of charges or orbitals that would open a gap can be missed."]}, "run_times": {"this_property": ["r²SCAN+U single point with band energies, 5 runs (19 atoms, 512 k-points, spin-polarised): from 27 s (bands at 290 k-points) to 93 s (bands at 320 k-points) on 16 vCPUs, summing to 4.6 min.", "BoltzTraP2, band interpolation and Boltzmann transport, 3 runs (19 atoms, 8 bands): from 3 s (48 irreducible k-points) to 4 s (98 irreducible k-points) on 4 vCPUs (AMD EPYC), summing to 10 s.", "Together these used 74 vCPU-minutes."]}}